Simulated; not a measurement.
{"reaction": "AlEt3 + HF → AlEt2F + C2H6", "what": "Exchange of Et in triethylaluminium with HF, in the gas", "ligands": {"Et": "ethyl"}, "about": "Each species is calculated as one uncharged molecule in vacuum, in its lowest form found, whatever its form in a real solid, liquid or vapour. Molecules are chosen to fill series, and some have never been made.", "series": ["Exchange of Et in MEt3 with HF, in the gas", "Exchange of X in AlX3 with HF, in the gas", "Exchange of Et in AlEt3 with a co-reactant, in the gas"], "method": {"program": "The DFT code, in Gaussian basis sets, with all electrons and scalar relativity (X2C).", "structures": "Shapes, conformers and spins were searched with the learned potential OrbMol-v2. The lowest few of each spin were then relaxed in PBE0-D3(BJ), which also gave the harmonic vibrations. That used x2c-TZVPPall on C and H, and the energies' basis on other atoms.", "energies": "Single points on those structures, each with a search for lower electronic states, in x2c-TZVPPall (quadruple zeta from K on) with added diffuse functions, and with no counterpoise correction. Open shells are unrestricted, and so is a singlet where that lowers it. Each species has the spin that is lowest in ωB97M-V, which is the main method. ωB97M(2) is a double hybrid.", "CCSD(T)": "On restricted Hartree–Fock orbitals, in x2c-TZVPPall, plus MP2's change on going to x2c-QZVPPall with added diffuse functions. Hf to Hg instead have cc-pwCVTZ-PP and cc-pwCVQZ-PP, with core potentials. The valence is correlated, with any shells just under it, and the rest is frozen. It isn't extrapolated to a complete basis.", "thermal_terms": "An ideal gas at 1 bar, of rigid rotors with PBE0-D3(BJ)'s unscaled harmonic vibrations. The entropy of modes under about 100 cm⁻¹ is damped by Grimme's formula. Only one conformer counts, so entropies and free energies of floppy molecules are rough. All the methods share these terms, and the spin–orbit shift.", "charges_and_bond_orders": "Intrinsic charges and spin populations come from the DFT code's own form of intrinsic atomic orbitals, and bond orders are Wiberg–Mayer indices in similar orbitals.", "spin_orbit_coupling": "Only degenerate radicals' first-order lowering is counted, from their PBE0 orbitals, or for a free atom from the DFT code's built-in PBE atom."}, "check_against_measurements": "On 30 measured exchange enthalpies (nearly all the mean, per ligand, of replacing all of a centre's halides, methyls or hydrides with HF or water), ωB97M-V is off by a mean of 5 kJ/mol (11%), and passes the marks that were set beforehand. Its changes between like molecules are 19% off, and 58 of the 58 clear ones have the right sign. The other methods' mean errors are PBE0-D3(BJ) 15% on 32, r²SCAN-D4 10% on 32, ωB97M(2) 9.7%, CCSD(T) 7.6%. Cases that the two ωB97M functionals were probably fitted to don't count for those.", "check_of_the_search": "Of 139 random reactions that were searched again, with 2.5 times the effort and other random starts, 0 of 263 species and 2 of 32 saddles came out over 4 kJ/mol lower. The largest fall in a barrier was 41 kJ/mol (13%). The reaction enthalpies moved by a mean of 0.1 kJ/mol (0.04%). That leaves out 1 whose repeat hadn't ended.", "products_less_reactants": {"enthalpy_at_298_K_kJ_per_mol": {"ωB97M-V": -202.7, "PBE0-D3(BJ)": -195.6, "r²SCAN-D4": -208.4, "ωB97M(2)": -204.0, "CCSD(T)": -205.1}, "agreement": "The 5 values agree on its sign. They span 13 kJ/mol, or 6% of ωB97M-V's.", "its_parts_kJ_per_mol": {"ωB97M-V electronic energy": -208.8, "spin–orbit shift": 0.0, "PBE0-D3(BJ) zero-point energy": 9.9, "heating to 298 K": -3.9}, "PBE0-D3(BJ)_entropy_at_298_K_J_per_mol_K": 15, "ωB97M-V_Gibbs_energy_at_1_bar_kJ_per_mol": {"298 K": -207, "500 K": -211, "700 K": -214}, "D3(BJ)_dispersion's_part_of_PBE0's_value_kJ_per_mol": 7.3}, "barrier": {"path": "One step, in the reactant's spin, in which one molecule of the co-reactant binds to the centre, and passes a hydrogen to the leaving ligand's donor atom. No other mechanism was searched, and one may be faster. Any complex of the two reactants isn't calculated here. Where a Lewis acid meets a base such as NH3 or H2O, the barrier from their complex can be higher by 100 kJ/mol or more.", "search": "It's the lowest found in 32 tries with the learned potential OrbMol-v2, refined in PBE0-D3(BJ). Only the potential's own saddle, which lies close by, was followed downhill to both sides.", "check_against_measurements": "This kind of step is unchecked, as the check had no such case. A check on 9 measured activation energies (of β-hydride elimination from alkyls of B, Al and Ga, and of the decay of SiH4, Si2H6 and GeH4) missed its marks, as only 5 gave a saddle in PBE0. With ωB97M-V added for such saddles, 9 of the same cases give one, and ωB97M-V is off by a mean of 10 kJ/mol (6.3%), and most on Si2H6, whose saddle lies under its products. Its changes between like molecules are 83% off, and too few are clear for a verdict.", "notes": ["The saddle lies below the separate reactants, which first bind to each other."], "from_the_separate_reactants_to_the_saddle_without_tunnelling": {"enthalpy_at_298_K_kJ_per_mol": {"ωB97M-V": -28.3, "PBE0-D3(BJ)": -31.6, "r²SCAN-D4": -40.6, "ωB97M(2)": -23.4, "CCSD(T)": -22.3}, "agreement": "The 5 values agree on its sign. They span 18 kJ/mol, or 65% of ωB97M-V's.", "its_parts_kJ_per_mol": {"ωB97M-V electronic energy": -27.1, "spin–orbit shift": 0.0, "PBE0-D3(BJ) zero-point energy": 4.2, "heating to 298 K": -5.4}, "PBE0-D3(BJ)_entropy_at_298_K_J_per_mol_K": -137, "ωB97M-V_Gibbs_energy_at_1_bar_kJ_per_mol": {"298 K": 13, "500 K": 41, "700 K": 69}, "D3(BJ)_dispersion's_part_of_PBE0's_value_kJ_per_mol": -6.7}, "saddle_in_PBE0-D3(BJ)": {"imaginary_wavenumber_cm⁻¹": 302, "breaking": [{"bond": "F–H", "length_Å": 1.012, "order": 0.54}, {"bond": "Al–C", "length_Å": 2.061, "order": 0.6}], "forming": [{"bond": "C–H", "length_Å": 1.684, "order": 0.18}, {"bond": "Al–F", "length_Å": 2.038, "order": 0.25}], "moving_hydrogen's_intrinsic_charge_e": 0.44, "centre's_intrinsic_charge_e": 1.15, "atoms_Å": "Al 0.000 0.000 0.000; C 2.660 -1.247 0.158; C 1.598 -0.768 -0.834; H 2.998 -0.436 0.808; H 2.277 -2.035 0.811; H 3.547 -1.649 -0.341; H 1.299 -1.592 -1.493; H 2.034 -0.016 -1.504; C -1.313 1.488 2.192; C 0.051 1.084 1.631; H -1.232 2.095 3.098; H -1.916 0.613 2.447; H -1.891 2.070 1.469; H 0.621 0.537 2.392; H 0.651 1.981 1.430; C -1.300 -0.032 -2.738; C -1.548 0.414 -1.296; H -1.418 -1.112 -2.848; H -1.983 0.443 -3.447; H -0.283 0.202 -3.059; H -2.612 0.266 -1.046; H -1.469 1.507 -1.214; F -1.283 -1.521 0.436; H -1.689 -0.899 -0.252"}}, "rates": {"method": "Transition-state theory for this one path, with no tunnelling or recrossing, for a free precursor molecule in 100 Pa of the co-reactant. It's capped where the step or its reverse would outrun the collisions of hard spheres 5 Å across. Where the two bind by over about 90 kJ/mol, most of the precursor can be held as their complex, and reacts more slowly than this. It's the forward rate alone, in the high-pressure limit, so a small molecule at a reactor's pressure can be far slower, and a surface far faster. The rates aren't checked against measurements, and an error of 10 kJ/mol changes one 8-fold at 300 °C. The methods share their entropies, whose error can be tenfold too, and isn't in the spread.", "200 °C": {"log10_of_the_rate_per_s": {"ωB97M-V": 5.9, "PBE0-D3(BJ)": 6.3, "r²SCAN-D4": 7.0, "ωB97M(2)": 5.4, "CCSD(T)": 5.3}, "spread_across_methods_in_powers_of_ten": 1.7, "at the cap that the reactants' meeting sets": ["r²SCAN-D4"], "in_ωB97M-V": {"set_by": "the saddle", "ΔH_kJ_per_mol": -29, "log10_of_the_prefactor_of_exp(−ΔH/RT)_per_s": 2.7}}, "300 °C": {"log10_of_the_rate_per_s": {"ωB97M-V": 5.4, "PBE0-D3(BJ)": 5.7, "r²SCAN-D4": 6.5, "ωB97M(2)": 5.0, "CCSD(T)": 4.9}, "spread_across_methods_in_powers_of_ten": 1.7, "in_ωB97M-V": {"set_by": "the saddle", "ΔH_kJ_per_mol": -30, "log10_of_the_prefactor_of_exp(−ΔH/RT)_per_s": 2.7}}, "400 °C": {"log10_of_the_rate_per_s": {"ωB97M-V": 5.1, "PBE0-D3(BJ)": 5.3, "r²SCAN-D4": 6.0, "ωB97M(2)": 4.7, "CCSD(T)": 4.6}, "spread_across_methods_in_powers_of_ten": 1.4, "in_ωB97M-V": {"set_by": "the saddle", "ΔH_kJ_per_mol": -30, "log10_of_the_prefactor_of_exp(−ΔH/RT)_per_s": 2.8}}}, "species": [{"species": "AlEt3", "name": "triethylaluminium", "formula": "C6H15Al", "spin": "singlet", "starts_relaxed": {"by the learned potential": 32, "by DFT, until clearly higher": 3}, "in_PBE0-D3(BJ)": {"bonds_to_the_centre": [{"ligand": "Et", "count": 3, "distances_Å": {"Al–C": 1.967}, "bond_order": 0.82, "relaxed_force_constant_N_per_m": 216, "ligand's_intrinsic_charge_e": -0.37}], "angles_degrees": {"C–Al–C": [120]}, "centre's_charge_e": {"intrinsic": 1.12, "Bader": 2.27}, "dipole_moment_D": 0.02, "highest_filled_level_eV": -6.91, "orbital_gap_eV": 6.44, "zero_point_energy_kJ_per_mol": 506.6, "entropy_at_298_K_J_per_mol_K": 437, "strongest_harmonic_infrared_bands_[cm⁻¹,km/mol]": [[652, 193], [3007, 70], [3030, 155], [3090, 109], [3102, 104]], "atoms_Å": "Al 0.000 0.000 0.000; C 2.726 -1.173 0.277; C 1.542 -1.016 -0.677; H 3.141 -0.205 0.565; H 2.434 -1.675 1.203; H 3.542 -1.755 -0.160; H 1.177 -2.004 -0.990; H 1.870 -0.548 -1.614; C -1.163 1.589 2.236; C 0.007 0.689 1.842; H -1.109 1.916 3.279; H -2.123 1.083 2.108; H -1.203 2.491 1.620; H 0.057 -0.178 2.516; H 0.959 1.208 2.010; C -1.438 -0.164 -2.606; C -1.563 0.302 -1.155; H -1.220 -1.233 -2.669; H -2.350 0.013 -3.183; H -0.625 0.350 -3.125; H -2.421 -0.189 -0.676; H -1.816 1.369 -1.119"}}, {"species": "HF", "name": "hydrogen fluoride", "formula": "HF", "smiles": "F", "spin": "singlet"}, {"species": "AlEt2F", "name": "diethylfluoroaluminium", "formula": "C4H10AlF", "spin": "singlet", "starts_relaxed": {"by the learned potential": 32, "by DFT, until clearly higher": 3}, "in_PBE0-D3(BJ)": {"bonds_to_the_centre": [{"ligand": "Et", "count": 2, "distances_Å": {"Al–C": 1.951}, "bond_order": 0.81, "relaxed_force_constant_N_per_m": 228, "ligand's_intrinsic_charge_e": -0.37}, {"ligand": "F", "count": 1, "distances_Å": {"Al–F": 1.661}, "bond_order": 0.66, "relaxed_force_constant_N_per_m": 422, "ligand's_intrinsic_charge_e": -0.61}], "angles_degrees": {"C–Al–C": [125], "C–Al–F": [117, 118]}, "centre's_charge_e": {"intrinsic": 1.34, "Bader": 2.35}, "dipole_moment_D": 1.93, "highest_filled_level_eV": -7.26, "orbital_gap_eV": 6.73, "zero_point_energy_kJ_per_mol": 345.2, "entropy_at_298_K_J_per_mol_K": 398, "strongest_harmonic_infrared_bands_[cm⁻¹,km/mol]": [[625, 62], [676, 107], [822, 140], [3037, 83], [3102, 90]], "atoms_Å": "Al 0.000 0.000 0.000; C -0.289 -1.198 2.673; C -0.466 -1.482 1.181; H -0.554 -2.059 3.291; H 0.743 -0.934 2.916; H -0.912 -0.363 3.003; H -1.501 -1.776 0.967; H 0.131 -2.352 0.885; C 0.885 2.793 -0.490; C 0.724 1.716 0.582; H -0.072 3.056 -0.943; H 1.317 3.712 -0.086; H 1.532 2.457 -1.303; H 1.690 1.510 1.063; H 0.093 2.082 1.402; F -0.229 -0.227 -1.630"}}, {"species": "C2H6", "name": "ethane", "formula": "C2H6", "smiles": "CC", "spin": "singlet"}], "run_times": ["search over shapes, conformers and spins, with the learned potential OrbMol-v2, 4 runs (2 to 22 atoms): 10 to 159 s each on 4 vCPUs (AMD EPYC, Intel Xeon).", "PBE0-D3(BJ) relaxations and vibrations, in the DFT code, 2 runs (16 to 22 atoms): 59 to 84 s each on 8 vCPUs (AMD EPYC).", "single points in four functionals, with PBE0's charges and bond orders, in the DFT code, 3 runs (16 to 24 atoms): 39 to 88 s each on 8 vCPUs (AMD EPYC).", "PBE0-D3(BJ) relaxations and vibrations, in the DFT code, 2 runs (2 to 8 atoms): 4 to 12 s each on 4 vCPUs (AMD EPYC).", "single points in four functionals, with PBE0's charges and bond orders, in the DFT code, 2 runs (2 to 8 atoms): 9 to 19 s each on 4 vCPUs (AMD EPYC).", "CCSD(T) in a triple-zeta basis, and MP2 in a quadruple-zeta one, in the DFT code, 2 runs (16 to 22 atoms): 56 to 281 s each on 16 vCPUs (AMD EPYC).", "CCSD(T) in a triple-zeta basis, and MP2 in a quadruple-zeta one, in the DFT code, 2 runs (2 to 8 atoms): 3 to 8 s each on 4 vCPUs (AMD EPYC).", "search for the saddle point, with the learned potential OrbMol-v2 (24 atoms): 437 s on 4 vCPUs (AMD EPYC).", "PBE0-D3(BJ) saddle search and vibrations, in the DFT code (24 atoms): 70 s on 8 vCPUs (AMD EPYC).", "CCSD(T) in a triple-zeta basis, and MP2 in a quadruple-zeta one, in the DFT code (24 atoms): 195 s on 32 vCPUs (AMD EPYC)."]}